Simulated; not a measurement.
{"formula": "YF3", "space_group": "P6_3/m", "property": "point defect", "of": {"defect": "Co on Y's site"}, "method": {"name": "r²SCAN supercell at one k-point, searched from several starting structures in PBEsol, corrected for its size, and set against HSE06's band edges", "program": "VASP 6.6.1, with our DFT code for the band edges and the permittivity, and pydefect 0.10.1 for the correction", "known_error": "Twenty-nine levels of Ti to Cu, nearly all in tetrahedral semiconductors, were 0.2 eV from measured ones on average, but both in gaps of over 3.5 eV were 0.8 too high; formation energies were 0.5 eV off for Schottky and Frenkel pairs, nearly all in halides, and a like calculation of neutral oxygen vacancies was 0.8 eV off."}, "notes": ["Charges from +4 to −4 were calculated, in a supercell of 72 atoms whose images lie 10.2 Å apart. There, at one mean-value k-point, away from Γ, VASP relaxed 56 defect structures with PBEsol, and then, with r²SCAN, the best at each charge that the defect held. A relaxation stops, often at its first step in the second functional, once it is predicted to gain under 4 meV more in the first or 8 meV in the second, and that gain is counted. One that runs out of steps may have up to 50 meV left. The size correction (after Kumagai and Oba) uses a static permittivity of 6.4 to 9.0 by axis.", "An electron that might trap itself beside it wasn't sought. Only the nearest neighbours are listed, so longer bonds may be left out.", "The remaining notes are on the crystal's structure and ground state.", "The gap of a halide in r²SCAN is typically 25 to 35% too narrow, by our tests."], "caution": "Some of these results are doubtful; see the notes after them.", "structure": {"cell": {"a": 5.872, "c": 3.576}, "sites": [["Y", "2c", "1/3", "2/3", 0.25], ["F", "6h", 0.4053, 0.0855, 0.25]], "relaxed_in": "r²SCAN", "starting_structure": "a calculated one from the Open Quantum Materials Database"}, "values": {"stable_charges": null, "transition_levels": null, "formation_energy_with_fermi_level_at_valence_band_top_eV": null, "formation_energy_with_fermi_level_in_mid_gap_eV": null}, "ground_state": {"method": "r²SCAN", "program": "our DFT code", "energy_above_hull_meV_per_atom": 18, "magnetic_order": "none"}, "notes_on_the_results": {"notes": ["The band edges are HSE06's, by our DFT code, 10.4 eV apart. Aligned by the mean electrostatic potential, HSE06's valence-band top lies 1.07 eV below r²SCAN's, and its conduction-band bottom 0.45 eV above r²SCAN's, whose gap is 8.91 eV with the supercell's settings. Unless it is said below, a deep level stays put while those edges move, so its depth changes by that edge's shift.", "The defect's levels aren't settled, since at a charge of +2, −2, −3 and −4 a run didn't finish or didn't settle.", "The study goes on without counting those runs of the defect, so none of the numbers below is settled. As the Fermi level rises through the gap, the defect's charge goes from +4 to +2, then +1, then 0, then −1, then −2, then −4. (+4/+2) lies 0.02 eV above the valence-band top and 10.41 eV below the conduction-band bottom. It takes more than one electron at once (negative U), and there the charge +3 lies 0.81 eV higher. (+2/+1) lies 0.83 eV above the valence-band top and 9.60 eV below the conduction-band bottom. (+1/0) lies 1.65 eV above the valence-band top and 8.78 eV below the conduction-band bottom. (0/−1) lies 3.37 eV above the valence-band top and 7.06 eV below the conduction-band bottom. (−1/−2) lies 8.01 eV above the valence-band top and 2.43 eV below the conduction-band bottom. (−2/−4) lies 10.09 eV above the valence-band top and 0.34 eV below the conduction-band bottom. It takes more than one electron at once (negative U), and there the charge −3 lies 0.31 eV higher.", "At a charge of 0, with four unpaired electrons and 81% of the atoms' spin on one Co, it has 8 F at 1.99 to 2.35 Å, where Y had 9 F at 2.28 to 2.33 Å (of which 1 F is now 2.80 Å away), and lies 0.3 Å off the site. At a charge of −1, with three unpaired electrons and 94% of the atoms' spin on one Co, it has 6 F at 2.02 to 2.27 Å, where Y had 9 F at 2.28 to 2.33 Å (of which 3 F are now 2.71 to 2.76 Å away), and lies 0.3 Å off the site. At a charge of +1, with five unpaired electrons and 67% of the atoms' spin on one Co, it has 9 F at 2.09 to 2.15 Å, where Y had 9 F at 2.28 to 2.33 Å. At a charge of +2, with two unpaired electrons and 59% of the atoms' spin on one Co and one F, it has 6 F at 1.71 to 1.84 Å, where Y had 9 F at 2.28 to 2.33 Å (of which 3 F are now 2.95 to 3.15 Å away), and lies 0.7 Å off the site, and one F atom has moved 1.7 Å towards the defect's site. At a charge of −2, with two unpaired electrons and 97% of the atoms' spin on one Co, it has 6 F at 2.20 to 2.33 Å, where Y had 9 F at 2.28 to 2.33 Å (of which 3 F are now 2.90 Å away), and lies 0.4 Å off the site.", "Formation energy, not settled: 0.16 eV with the Fermi level in mid-gap (−0.53 eV at the valence-band top and −8.16 eV at the conduction-band bottom), under the conditions of growth that favour the defect most, with chemical potentials, counted from the elements at 0 K, of −5.33 eV for Co and −14.60 eV for Y, in equilibrium with solid CoF₃. Where the energy is below zero, the defect would form until it had moved the Fermi level.", "At a charge of 0 the defect can capture an electron from the conduction-band bottom, which frees 7.06 eV. Its luminescence isn't settled, since its levels aren't, so these numbers are only for information. The atoms then move, by 3.3 amu^½ Å in mass-weighted distance, and give 1.56 eV to phonons, so the emission peaks at 5.50 eV. Of that relaxation, 0.57 eV is the correction for the cell's size, mostly for the ions' polarisation beyond it. The motion and its forces are only those within the cell. By the forces that set off that motion, the phonons' mean energy is 49 meV, and so the Huang–Rhys factor is 32. That makes the band 0.65 eV wide at half its height in the cold, and 0.76 eV at 300 K. The two states' parabolas cross 4.9 eV up, which is the classical barrier to capture without light. Any error in HSE06's gap passes into these energies.", "At a charge of +2, +1, −2, −3 and −4 at least one starting structure didn't settle, or rearranged the whole cell, and is left out. Where Co has a partly filled d or f shell, its levels are less sure, since r²SCAN misplaces such a shell. That near the valence-band top, and at so high a charge, (+4/+2) may not lie in the gap at all, given the error of the correction for the cell's size.", "The remaining notes are on the crystal's structure and ground state.", "The crystal lies 18 meV per atom above another structure of this formula, a measured one (COD 4124705) in space group Pnma."]}, "run_times": {"this_property": ["Our DFT code, r²SCAN single point (8 atoms, 112 k-points): 5 s on 4 vCPUs (AMD EPYC).", "Our DFT code, HSE06 single point with band energies (8 atoms, 96 k-points, bands at 1 k-point): 14 s on 16 vCPUs (AMD EPYC).", "Our DFT code, r²SCAN single point with band energies (8 atoms, 200 k-points, bands at 4 k-points): 6 s on 4 vCPUs (AMD EPYC).", "Our DFT code, r²SCAN DFPT Γ-point phonons, permittivity and Born charges with their ground state (8 atoms, 112 k-points, further k-points of its own for the field's response): 13 s on 16 vCPUs (AMD EPYC).", "pydefect, finite-size charge corrections, 57 runs: 2 to 9 s each on 4 vCPUs, summing to 2.5 min.", "Its runs, timed or not, include those on the perfect crystal, and any on an element, but not those behind its hull of competing phases."]}}